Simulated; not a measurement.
{"formula": "Ca(OH)2", "space_group": "P-3m1", "property": "the optical frequencies, with the atoms that move in each", "method": {"name": "lattice dynamics at Γ, starting from the crystal as relaxed in vdW-DF2", "program": "VASP 6.6.1", "run_in": "vdW-DF2", "as_run": ["VASP calculated the vibrations at Γ from displacements in vdW-DF2, for the relaxed crystal."], "in_general": "The harmonic frequencies at the zone centre of the primitive cell are calculated in the ground state's own method and magnetic order, for a metal or an insulator. They leave out the longitudinal shift, anharmonicity and the rest of the zone, so they can't show that a crystal is stable. Against 15 or more crystals' measurements, r²SCAN's and HSE06's highest frequency was typically 2 or 3% off, more if soft. Our DFT code gives the force constants, or VASP the forces on displaced atoms, from which our own scripts take them. The scripts impose the crystal's symmetry and the acoustic sum rule, and find the modes."}, "notes": ["VASP calculated the vibrations at Γ from displacements in vdW-DF2, for the relaxed crystal."], "structure": {"cell": {"a": 3.645, "c": 5.002}, "sites": [["Ca", "1a", 0, 0, 0], ["O", "2d", "1/3", "2/3", 0.2321], ["H", "2d", "1/3", "2/3", 0.426]], "relaxed_in": "vdW-DF2", "starting_structure": "a measured one from the Crystallography Open Database"}, "values": {"lowest_optical_vibration_at_Γ_in_cm⁻¹": 242, "highest_vibration_at_Γ_without_the_longitudinal_shift_in_cm⁻¹": 3622}, "notes_on_the_results": {"notes": ["Optical vibrations at Γ in cm⁻¹, each with the element that has the largest share of its kinetic energy: 242 (×2, 99% O), 272 (×2, 57% O), 341 (51% O), 356 (×2, 97% H), 357 (94% O), 659 (×2, 99% H), 3615 (94% H), 3622 (94% H). In a polar crystal these are the transverse frequencies.", "Each element's frequency in cm⁻¹, if one of its atoms moved in every primitive cell, all in step, with the other atoms held, as a root mean square over sites and directions: Ca 204, O 563 and H 2073. That leaves out the forces between an atom and its own copies, the nearest 3.6 Å away, so an atom that moved alone could be far faster. The root mean square of all the frequencies at Γ, with the three acoustic ones as zero, is 1362 cm⁻¹."]}, "run_times": {"this_calculation": ["VASP, vdW-DF2 forces in one displaced cell for Γ phonons, 5 runs (5 atoms, 240 k-points): 50 to 55 s each on 16 vCPUs, summing to 4.3 min."]}}